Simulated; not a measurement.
{"formula": "Zr3Co3Ge3H2", "space_group": "P-62m", "property": "plasma frequency and Fermi velocity", "method": {"name": "r²SCAN", "program": "The DFT code and BoltzTraP2 26.3.1", "known_error": "In our tests on 28 metals, its plasma frequencies missed the measured ones by 13% in the median and were mostly too high, most of all in the magnets Fe and FeSn, at 1.7 and 2.6 times the measured."}, "notes": ["BoltzTraP2 interpolated the bands from 7046 irreducible k-points. The sums over the Fermi surface are at 300 K, without spin–orbit coupling. The plasma frequency is Drude's, unscreened. All electrons are taken to have one mean free path λ, which isn't calculated. Correlations that make electrons heavier are left out.", "These are the figures of the magnetic order that is given, and can change much with that order."], "caution": "The crystal's structure or ground state is in some doubt; see the notes after the results.", "values": {"plasma_frequency_eV": 1.19, "rms_fermi_velocity_1e5_m_per_s": 1.23, "resistivity_times_mean_free_path_1e-16_ohm_m2": 46.1, "lowest_plasma_frequency_eV": 1.04, "highest_plasma_frequency_eV": 1.44, "resistivity_times_mean_free_path_along_best_axis_1e-16_ohm_m2": 36.5, "resistivity_times_mean_free_path_along_worst_axis_1e-16_ohm_m2": 53.1}, "structure": {"cell": {"a": 6.719, "c": 3.623}, "sites": [["Zr", "3f", 0.3895, 0, 0], ["Co", "1a", 0, 0, 0], ["Co", "2d", "1/3", "2/3", 0.5], ["Ge", "3g", 0.7359, 0, 0.5], ["H", "2c", "1/3", "2/3", 0]], "relaxed_in": "r²SCAN", "starting_structure": "a calculated one, made by putting other elements into a structure from the Materials Project or the Crystallography Open Database and relaxing it with the learned potential PET-OMat"}, "ground_state": {"method": "r²SCAN", "program": "dft", "energy_above_hull_meV_per_atom": 14, "magnetic_order": "antiferromagnetic"}, "notes_on_the_results": {"notes": ["The plasma frequency is 1.04 eV in the ab plane and 1.44 along c, with a root mean square of 1.19. On their own k-mesh, these sums have 0.46 states per eV and atom at the Fermi level.", "The resistivity times λ is 53.1 × 10⁻¹⁶ Ω m² in the ab plane and 36.5 along c, with a harmonic mean of 46.1.", "The remaining notes are on the crystal's structure and ground state.", "DFT often gives a metal weak moments that the real one lacks, so this one's may not be real."]}, "run_times": {"this_property": ["r²SCAN single point with band energies, 35 runs (22 atoms, 448 k-points, spin-polarised): from 94 s (bands at 320 k-points) to 14 min (bands at 440 k-points) on 16 vCPUs, summing to 2.6 h.", "BoltzTraP2, band interpolation and Boltzmann transport, 6 runs (22 atoms): from 3 s (14 bands, 168 irreducible k-points) to 83 s (16 bands, 2,736 irreducible k-points) on 4 vCPUs (AMD EPYC), summing to 1.9 min.", "BoltzTraP2, band interpolation and Boltzmann transport (22 atoms, 16 bands, 7,046 irreducible k-points): 5.8 min on 32 vCPUs (Intel Xeon).", "Together these used 45 vCPU-hours."]}}